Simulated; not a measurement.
{"formula": "InRh5S8", "space_group": "F-43m", "property": "lattice thermal conductivity", "of": {"temperature_K": 600}, "method": {"name": "the phonons' Boltzmann equation with three-phonon, four-phonon and isotope scattering but none by electrons or spins, and wave-like tunnelling between branches, on forces from r²SCAN", "program": "The DFT code, phono3py 4.13 and FourPhonon 1.3, with our own scripts for the force constants", "known_error": "In our test on six metals, against the lattice's part in published calculations that have the electrons' scattering, three came within 15% and three were about 2 to 4 times too high, and four carbides and nitrides that we checked for their high values were 4 to 9 times too high."}, "notes": ["The crystal is taken as perfectly ordered, and any mixing of its elements on one kind of site, as in a solid solution, would usually lower the conductivity, and greatly if their masses differ widely.", "The conductivity is a mean over directions, for the perfect lattice as it is at 0 K, whether or not that survives to this temperature.", "The force constants were fitted to the forces in 56 randomly displaced supercells, without the long-range forces of Born charges, which need a gap.", "The forces are those of the ferromagnetic state that was calculated, at 0 K. Heat that the spins carry is left out, and so is their scattering of phonons. That scattering would lower the lattice's part, above all where the spins are disordered.", "In r²SCAN the crystal has no gap, or one of under 0.1 eV. Heat that electrons carry, which is most of a good metal's, is left out, and so is their scattering of phonons. In our test, InAs, InSb and black phosphorus, whose calculated gaps are under 0.1 eV, came within 13% of their measured conductivities. Cu, TiC and θ-TaN came within 15% of the lattice's part in published calculations that have that scattering, but W was 4 times as high. Al was about 2 to 3.5 times as high as published even without it. TiN, HfN, TaC and NbC, which were checked for their high values, were 4 to 9 times as high as published lattice parts.", "The strongest bonds set the cubic forces' share, which says little of a loosely held atom.", "The carriers' medians are weighted by the heat that each mode carries, and that of the free path needn't be the product of the other two. These medians follow whichever modes still carry the heat, so more scattering can raise them.", "Branches are counted from the lowest at each wavevector.", "The phonons' mesh has 729 wavevectors, and a listed mode's share of the heat is that of all its equivalent wavevectors together. The modes nearest Γ also stand for the longer waves that the mesh misses, so their shares, and those of the lowest frequencies, depend on the mesh.", "Tunnelling between branches is in the conductivity, and is left out of the shares of the heat and of the medians.", "An element's sites are numbered in the order in which the structure lists them.", "The heat capacity and the diffusivity too are the vibrations' alone.", "The supercells' electrons are smeared by 0.2 eV, which weakens any anomaly that comes from the Fermi surface.", "Wavevectors q are in the reciprocal axes of the conventional cell.", "The remaining notes are on the crystal's structure and ground state.", "r²SCAN can give a metal moments that are too large, or that the real one lacks, and can choose the wrong order."], "caution": "Some of these results are doubtful; see the notes after them.", "values": {"conductivity_W_per_m_K": 2.1, "isotopically_pure_conductivity_W_per_m_K": 2.1, "conductivity_in_100_nm_grains_W_per_m_K": 1.7, "frequency_below_which_heat_is_carried_in_100_nm_grains_cm-1": {"50%": 64, "90%": 170}, "percent_of_heat_by_the_lowest_three_branches_in_100_nm_grains": 70, "lattice_thermal_diffusivity_mm2_per_s": 0.94, "isochoric_heat_capacity_MJ_per_m3_K": 2.22, "heat_carriers": {"median_free_path_nm": 12, "median_speed_km_per_s": 2.4, "median_lifetime_ps": 3.8, "percent_of_heat_capacity_that_carries_half_the_heat": 1.3}, "frequency_below_which_heat_is_carried_cm-1": {"50%": 58, "90%": 161}, "percent_of_heat_by_frequency_cm-1": {"0 to 20": 9, "20 to 40": 23, "40 to 60": 22, "60 to 80": 17, "80 to 100": 6, "100 to 120": 4, "120 to 140": 4, "140 to 160": 4, "160 to 180": 6, "180 to 200": 2, "over 200": 4}, "percent_of_heat_by_branch": {"1": 18, "2": 27, "3": 30, "4": 1, "5": 2, "6": 1, "7 to 42": 20}, "modes_that_carry_the_most_heat": [{"branch": 3, "at": "q = (1/9, 1/9, 1/9)", "equivalent_wavevectors": 8, "frequency_cm-1": 33, "speed_km_per_s": 5.1, "lifetime_ps": 20, "percent_of_heat": 9.3}, {"branch": 3, "at": "q = (1/3, 1/9, 1/9)", "equivalent_wavevectors": 24, "frequency_cm-1": 59, "speed_km_per_s": 4.6, "lifetime_ps": 5.5, "percent_of_heat": 4.4}, {"branch": 3, "at": "q = (2/9, 2/9, 0)", "equivalent_wavevectors": 12, "frequency_cm-1": 52, "speed_km_per_s": 4.7, "lifetime_ps": 7.8, "percent_of_heat": 3.5}, {"branch": 2, "at": "q = (2/9, 0, 0)", "equivalent_wavevectors": 6, "frequency_cm-1": 18, "speed_km_per_s": 2.4, "lifetime_ps": 42, "percent_of_heat": 3.1}, {"branch": 1, "at": "q = (2/9, 0, 0)", "equivalent_wavevectors": 6, "frequency_cm-1": 18, "speed_km_per_s": 2.4, "lifetime_ps": 42, "percent_of_heat": 3.1}, {"branch": 3, "at": "q = (2/9, 0, 0)", "equivalent_wavevectors": 6, "frequency_cm-1": 35, "speed_km_per_s": 4.7, "lifetime_ps": 8.8, "percent_of_heat": 2.4}, {"branch": 3, "at": "q = (1/3, 1/3, 1/9)", "equivalent_wavevectors": 24, "frequency_cm-1": 77, "speed_km_per_s": 3.9, "lifetime_ps": 4.1, "percent_of_heat": 2.2}, {"branch": 2, "at": "q = (2/9, 2/9, 0)", "equivalent_wavevectors": 12, "frequency_cm-1": 26, "speed_km_per_s": 2.5, "lifetime_ps": 16, "percent_of_heat": 2.1}], "heat_capacity_weighted_anharmonic_linewidth_percent_of_frequency": 2.2, "cubic_forces_at_classical_thermal_displacements_percent_of_harmonic": 24, "four_phonon_percent_of_heat_carrying_phonons_scattering": 5, "tunnelling_percent_of_conductivity": 12}, "structure": {"cell": {"a": 10.049}, "sites": [["In", "4a", 0, 0, 0], ["Rh", "4c", 0.25, 0.25, 0.25], ["Rh", "16e", 0.6226, 0.6226, 0.6226], ["S", "16e", 0.3865, 0.3865, 0.3865], ["S", "16e", 0.8586, 0.8586, 0.8586]], "relaxed_in": "r²SCAN", "starting_structure": "a calculated one from the Alexandria database"}, "ground_state": {"method": "r²SCAN", "program": "dft", "energy_above_hull_meV_per_atom": 57, "magnetic_order": "ferromagnetic"}, "notes_on_the_results": {"notes": ["The conductivity would be 5% higher without four-phonon scattering, and unchanged in the relaxation-time approximation.", "Our own correction for the longest sound waves, which phono3py's mesh samples poorly, gives 9% of the conductivity.", "The grains' walls are taken to scatter every phonon. The conductivity in grains includes 0.24 W/(m K) of tunnelling, which was calculated again with the walls' scattering added to the modes' widths.", "Tunnelling isn't calculated again for the mean values without four-phonon scattering and with one isotope of each element, but is held at 0.24 W/(m K).", "By the fitted force constants, the lowest optical mode at Γ is 101 cm⁻¹, with 60% of its kinetic energy on In and 30% on Rh (27% on Rh1); and the lowest mode of the waves that double the cell, at L, is 49 cm⁻¹, moving the atoms mostly across the wavevector, with 49% of its kinetic energy on Rh (44% on Rh2), 32% on S (17% on S2 and 15% on S1) and 19% on In. A mode can be low because its atoms are heavy, so these shares needn't show which atom is held most loosely. But a separate calculation by frozen waves gave 37 cm⁻¹ for the lowest mode of the waves that double the cell. So at least one of the two calculations is off there, and the conductivity may be too.", "The fitted force constants give no imaginary phonon.", "Its harmonic spectrum, by frozen waves, leaves it unsettled whether any mode is imaginary. The lowest came out at 8i cm⁻¹ at q = (1/4, 1/4, 0).", "The remaining notes are on the crystal's structure and ground state.", "A distortion to a lower symmetry strains the crystal by up to 1.9% and shifts atoms by up to 0.08 Å, which is averaged out in the structure that is given.", "The ground state's bands, in r²SCAN, touch or overlap only slightly, and that functional can close a real gap.", "The ground state leaves out spin–orbit coupling, which is strong on Rh, and can change or remove the moments, and with them the order and any gap."]}, "run_times": {"this_property": ["Drawing of randomly displaced supercells: 1 s on 4 vCPUs (AMD EPYC).", "r²SCAN single point, 60 runs (spin-polarised): from 28 s (42 atoms, 24 k-points) to 8.3 min (70 atoms, 50 k-points) on 16 vCPUs, summing to 1.8 h.", "phono3py and FourPhonon, phonon Boltzmann transport with three-phonon scattering and randomly sampled four-phonon processes, after a fit of force constants to given forces (14 atoms, 729 three-phonon q-points): 1.9 min on 16 vCPUs (AMD EPYC).", "Together these used 29 vCPU-hours."]}}